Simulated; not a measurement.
{"formula": "C8H24Cu5N34", "space_group": "P-1", "property": "altermagnetism and spin splitting", "method": {"name": "r²SCAN+rVV10", "program": "dft", "known_error": "Its classing of a given order agreed with a second analysis for all 137 antiferromagnets in our tests, so it is as sure as the calculated order and structure."}, "notes": ["These values belong to the calculated collinear order, which may well not be the real one, and another order would have others.", "In the calculated order, spins are parallel out to 4.93 Å, and opposed in all of the Cu2–Cu2 pairs at 4.95 Å and in none of the Cu1–Cu2 pairs at 5.20 Å. An element's sites are numbered as they come in the structure. The real crystal's pattern can be another.", "The remaining notes are on the crystal's structure and ground state.", "r²SCAN makes azides too stable beside N₂. So an azide can seem stable though the real one would release energy by giving off N₂.", "Without a U, the gap in r²SCAN+rVV10 of a compound with moments on an open d shell can be several times too narrow.", "r²SCAN+rVV10 can choose the wrong magnetic order, or give one to a crystal that really has none."], "caution": "The crystal's structure or ground state is in some doubt; see the notes after the results.", "values": {"is_altermagnet": false, "largest_spin_moment_within_a_sphere_μB": 0.58}, "structure": {"cell": {"a": 7.543, "b": 9.247, "c": 11.048, "alpha": 112.08, "beta": 91.33, "gamma": 94.96}, "sites": [["Cu", "1a", 0, 0, 0], ["Cu", "2i", 0.3098, 0.6344, 0.1797], ["Cu", "2i", 0.3595, 0.9031, 0.0543], ["C", "2i", -0.0071, 0.6828, 0.3237], ["C", "2i", 0.1506, 0.751, 0.4212], ["C", "2i", 0.2798, 0.5021, 0.3742], ["C", "2i", 0.4677, 0.746, 0.4534], ["N", "2i", 0.0524, 0.6717, 0.194], ["N", "2i", 0.139, 0.9844, 0.149], ["N", "2i", 0.1524, 0.074, 0.2624], ["N", "2i", 0.1675, 0.1534, 0.371], ["N", "2i", 0.1947, 0.8906, 0.9044], ["N", "2i", 0.1904, 0.7807, 0.802], ["N", "2i", 0.1944, 0.6767, 0.7045], ["N", "2i", 0.1895, 0.277, 0.0438], ["N", "2i", 0.2414, 0.0609, 0.7137], ["N", "2i", 0.2713, 0.5868, 0.9886], ["N", "2i", 0.3057, 0.6617, 0.3725], ["N", "2i", 0.3227, 0.2267, 0.0528], ["N", "2i", 0.3682, 0.5154, 0.9109], ["N", "2i", 0.3877, 0.0886, 0.7536], ["N", "2i", 0.4555, 0.4462, 0.8267], ["N", "2i", 0.4535, 0.1706, 0.0688], ["N", "2i", 0.4568, 0.8816, 0.2104], ["H", "2i", 0.0225, 0.4153, 0.8798], ["H", "2i", 0.0562, 0.4343, 0.6829], ["H", "2i", 0.038, 0.7729, 0.1791], ["H", "2i", 0.1154, 0.2427, 0.6473], ["H", "2i", 0.1204, 0.7515, 0.5175], ["H", "2i", 0.1897, 0.8723, 0.4322], ["H", "2i", 0.1625, 0.4361, 0.3127], ["H", "2i", 0.2632, 0.509, 0.4743], ["H", "2i", 0.3965, 0.4417, 0.3363], ["H", "2i", 0.4181, 0.3176, 0.5848], ["H", "2i", 0.4535, 0.7556, 0.5546], ["H", "2i", 0.4888, 0.8632, 0.4518]], "relaxed_in": "r²SCAN+rVV10", "starting_structure": "a measured one from the Crystallography Open Database"}, "ground_state": {"method": "r²SCAN+rVV10", "program": "dft", "energy_above_hull_meV_per_atom": 376, "magnetic_order": "antiferromagnetic", "kind_of_order_is_decided_in_this_method": false}, "notes_on_the_results": {"notes": ["It isn't an altermagnet, since a translation takes one spin's atoms to the other's, which makes the two spins' bands the same at every k-point. None of the orders that were searched is one.", "The remaining notes are on the crystal's structure and ground state.", "Its volume ends 6% smaller than in the measured structure from which it began. The calculation leaves out thermal and zero-point expansion.", "The magnetic order is undecided, since the lowest states are too close to rank with confidence.", "The gap depends on the order: in r²SCAN+rVV10 and on the same k-points, another state, with a net moment of 1.0 μB per formula unit, has a gap that is 0.08 eV wider."]}}